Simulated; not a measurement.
{"formula": "Ba2GaSn4", "space_group": "P2_1/m", "property": "Mössbauer parameters", "of": {"nucleus": "119Sn"}, "method": {"name": "r²SCAN", "program": "dft", "known_error": "In our tests its isomer shifts missed 27 measured ones by 0.12 mm/s on average, and its splittings were typically a quarter off, and too large for tin(II)."}, "notes": ["The parameters are for atoms at rest. Velocities are for the γ ray of 23.87 keV. The splitting has the sign of eQVzz, for the excited level's tabulated quadrupole moment Q of −132 mb (Stone, IAEA, INDC(NDS)-0833, 2021). A site's number counts its element's sites in the structure's order.", "The isomer shift is against CaSnO₃ or SnO₂, from the density at the nucleus by a straight line that is fitted to the measured shifts of 27 sites. How well it ranks similar crystals hasn't been tested.", "Spin–orbit coupling is left out, which can move the gradients at and beside Sn. In our tests it moved some heavy elements' by next to nothing, and Bi's in Bi₂Se₃ by over half.", "The remaining notes are on the crystal's structure and ground state.", "r²SCAN puts grey tin, the reference for Sn, about 0.1 eV per atom too far below white tin, the metal (against the real difference in Mehl et al., arXiv:2010.07168). So a metal's formation energy can be about 0.1 eV too high for each Sn atom, as our fit to measured intermetallics also finds, with a wide scatter. That changes its energy above the hull only where elemental Sn is a competing phase."], "values": {"sites": {"Sn1": {"isomer_shift_mm_per_s": 2.16, "quadrupole_splitting_mm_per_s": 0.82, "Vzz_1e21_V_per_m2": -9.91, "asymmetry": 0.1, "Vzz_axis": "at 42° to its shortest bond (to Ga)"}, "Sn2": {"isomer_shift_mm_per_s": 2.23, "quadrupole_splitting_mm_per_s": 0.8, "Vzz_1e21_V_per_m2": -9.61, "asymmetry": 0.04, "Vzz_axis": "along a"}, "Sn3": {"isomer_shift_mm_per_s": 2.27, "quadrupole_splitting_mm_per_s": 0.67, "Vzz_1e21_V_per_m2": -7.89, "asymmetry": 0.32, "Vzz_axis": "at 88° to its shortest bond (to Ga)"}}, "mean_isomer_shift_mm_per_s": 2.23}, "structure": {"cell": {"a": 7.121, "b": 7.922, "c": 9.03, "beta": 108.36}, "sites": [["Ba", "2e", 0.2012, 0.25, 0.4202], ["Ba", "2e", 0.2052, 0.25, 0.932], ["Ga", "2e", 0.5942, 0.25, 0.773], ["Sn", "2e", 0.7948, 0.25, 0.083], ["Sn", "2e", 0.7974, 0.25, 0.5642], ["Sn", "4f", 0.4149, 0.5621, 0.7278]], "relaxed_in": "r²SCAN", "starting_structure": "a calculated one from the Alexandria database"}, "ground_state": {"method": "r²SCAN", "program": "dft", "energy_above_hull_meV_per_atom": 89, "magnetic_order": "none"}, "notes_on_the_results": {"notes": ["By Löwdin's projections, Sn1's valence shell holds 1.41 s and 2.77 p electrons, of which the p orbital along the axis of Vzz holds 1.00 electrons, and the two across it 0.88 each on average; Sn2's valence shell holds 1.43 s and 2.71 p electrons, of which the p orbital along the axis of Vzz holds 0.98 electrons, and the two across it 0.86 each on average; Sn3's valence shell holds 1.41 s and 2.62 p electrons, of which the p orbital along the axis of Vzz holds 0.98 electrons, and the two across it 0.82 each on average. These counts move charge from anions to cations, so they compare only between sites with like neighbours, and to about 0.03 electron. In our tests an imbalance of under 0.2 electron followed the gradient poorly. In a few test crystals an s electron was worth about +3.6 mm/s of shift, and a p electron −0.4."]}, "run_times": {"this_property": ["r²SCAN single point with electric field gradients, 2 runs (14 atoms): 18 s (192 k-points) and 29 s (420 k-points) on 16 vCPUs.", "r²SCAN single point (14 atoms, 192 k-points): 26 s on 16 vCPUs (AMD EPYC).", "Together these used 19 vCPU-minutes."]}}